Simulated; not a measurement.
{"formula": "SrMoO3", "space_group": "P4/mmm", "property": "a calculation that gave no result", "of": {"calculation": "a core-hole calculation", "settings": {"element": "Mo", "functional": "hse06"}}, "method": {"name": "a core-hole calculation in HSE06, for the crystal as relaxed in r²SCAN+U (U = 2.7 eV on Mo)", "program": "dft"}, "notes": ["The remaining notes are on the crystal's structure and ground state.", "r²SCAN+U can choose the wrong magnetic order, or give one to a crystal that really has none.", "With a U, an order of the d orbitals can distort a crystal far more than it really does."], "caution": "The crystal's structure or ground state is in some doubt; see the notes after the results.", "structure": {"cell": {"a": 4.065, "c": 3.902}, "sites": [["Sr", "1a", 0, 0, 0], ["Mo", "1d", 0.5, 0.5, 0.5], ["O", "1c", 0.5, 0.5, 0], ["O", "2e", 0, 0.5, 0.5]], "relaxed_in": "r²SCAN+U (U = 2.7 eV on Mo)", "starting_structure": "a calculated one from the Materials Project"}, "ground_state": {"method": "r²SCAN+U", "program": "dft", "energy_above_hull_meV_per_atom": 30, "magnetic_order": "antiferromagnetic"}, "notes_on_the_results": {"notes": ["The electrons did not reach self-consistency.", "The remaining notes are on the crystal's structure and ground state.", "The crystal's relaxation began in space group Pm-3m with 5 atoms in the primitive cell, and didn't keep that symmetry.", "The crystal lies 30 meV per atom above another structure of this formula, one from the Materials Project in space group P-1.", "The crystal comes out as a metal with its U, which suits insulators: a U favours moments, and an order of charges or orbitals that would open a gap can be missed."]}, "run_times": {"this_calculation": ["HSE06 single point (10 atoms, 300 k-points, spin-polarised): 3.0 min on 16 vCPUs (AMD EPYC).", "HSE06 ΔSCF core-level binding energy from a ground state and a core-hole run, with its SCF unconverged (40 atoms, 75 k-points, spin-polarised): 10 min on 32 vCPUs (AMD EPYC).", "Together these used 6.1 vCPU-hours."]}}